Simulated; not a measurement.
{"film": "RuAl", "face": "RuAl(100)", "precursor": "Ru(EtCp)2", "co_reactants": ["Al(CH3)3"], "abbreviations": {"EtCpH": "1-ethylcyclopentadiene, C7H10", "EtCp": "ethylcyclopentadienyl, C7H9"}, "about": "A calculated cycle of thermal atomic layer deposition (ALD), in growth on one face of the film itself, so it says nothing of nucleation on another material. Its values are calculated, and use a measurement only where they say so. The precursor and the process may never have been tried, and volatility wasn't calculated. * marks an adsorbed species, (g) a gas and (s) a solid. Formulas show which atoms are joined, and no multiple bonds.", "caveat": "In rev-vdW-DF2's tests of this slab with Cl, CO and an adatom, a finer k-mesh than the energies' moved an energy of adsorption by up to 0.02 eV (0.9%), a wider cell (where the site was the same) by 0.02 eV (0.9%), and more held layers by 0.02 eV (1.2%), where the percentages are of those energies' mean size.", "series": ["Thermal ALD on RuAl(100) with Al(CH3)3, in which the metal's precursor changes", "Thermal ALD on RuAl(100) from Ru(EtCp)2, in which the co-reactant changes", "Thermal ALD from Ru(EtCp)2 and Al(CH3)3, in which the film or its face changes"], "conditions": "Ru(EtCp)2 at 10 Pa for 2 s, then Al(CH3)3 at 100 Pa for 10 s, each followed by 5 s in vacuum. Single Al(CH3)3 units are in equilibrium with larger molecules, which are taken to land as such units with no barrier.", "method": {"slab": "The slab was cut from the crystal at rev-vdW-DF2's lattice (a = 2.993 Å), and is 8.8 Å thick, with its lowest 57% of atoms held and Al outermost. In rev-vdW-DF2 it had the lowest surface energy of 8 endings of 5 low-index faces that aren't polar, each in its smallest cell, at chemical potentials midway between those of the film's equilibria with its two neighbouring solids.", "dft": "Plane-wave PAW DFT in our DFT code. Each adsorbed fragment and each step was calculated alone on a slab about 11 to 14 Å wide. Learned potentials proposed poses and paths, and rev-vdW-DF2 gave the structures and the adsorbates' harmonic vibrations. r²SCAN+rVV10, optB88-vdW and RPBE are single points on those. optB88-vdW is close kin to rev-vdW-DF2, so their agreement shows little. RPBE has no dispersion, and can leave a molecule unbound on those structures, which acts as a false barrier to its landing, so its kinetics means little for bulky precursors.", "network": "The steps were listed by rule: the loss of each ligand, the scissions of small fragments, chosen transfers of H and of ligands, and the ways to volatile products. A step outside that list may be faster. A metal complex or silane that any of our cycles doses is taken only in the pose in which it lands, even where a step makes it on the face. Some have a form that is lower by 0.2 to about 2 eV, so such a step can be far too slow. A larger ligand breaks down only by the one or two routes that a rough search with the learned potential PET-MAD found easiest, and takes H in one order. That choice matters: for one Ru precursor, adding other cycles' carbon fragments cut the growth 7 to 600 times, and the precursor's own deposition thousands of times. The co-reactant by itself runs on all this cycle's steps, which depend on the precursor's ligands, so its own deposit, and whether growth counts as self-limited, can differ greatly between cycles on one face.", "rates": "Harmonic transition-state theory, on the adsorbates' own modes less a saddle's lowest, with those under 50 cm⁻¹ raised to that, and ideal gases with their full entropy. There's no tunnelling, and equivalent paths count once. Diffusion and a molecule's landing in its adsorbed state are assumed to have no barrier. An atom joins or leaves a solid, with no barrier, as a bare adatom. On a flat face a lone one usually lies well above the solid, so the last ligand may leave more easily at a real step or island. A metal atom can also do so with one of the face's O, as at a kink, and in a further run with one halogen. Either can give etching, which may or may not be real. Where DFT's layers of a compound film's own elements, or of Al or Zn, gather into islands, atoms also pass straight between those and the solids, which can speed etching as well as growth, though a step's values are a lone adatom's. Other atoms first have to leave theirs.", "simulation": "Our own mean-field rate equations, with 15 sites a nm² and nothing fitted to measurements, ran from the clean face for up to 100 cycles. Residues can go on building up for thousands, so even a growth that isn't marked as still changing may later fall, or stop. By-products never return, one with a metal, Si or B but no C or H leaves no faster than its vapour pressure in that functional allows (where it isn't also a reactant, and the calculated solids and 100 Pa of O2 can make it up; RPBE's is often many powers of ten above the others', and can give false etching), and the face keeps its structure. In a cycle, residues stay on top and block the face, and a solid that their chemical potentials favour is only noted. The precursor was also run by itself, on the steps that all its cycles on this face share, and once more with its metal's carbides, nitrides, oxides and phosphides free to grow and one atomic layer of the film within reach. Any carbon of its own can also become graphite, with no barrier, in a third such run, and in no other. In those three its own O, and its N except on a nitride, are crowded as its other fragments are. No other solid has a surface of its own, so the model can miss the growth of an oxide that ends a real window. The cycles ended sooner only where they repeated exactly, or were very slow to integrate. Any others are marked as still changing if their deposit varied by over 5% plus 0.005 atoms a nm² in the last 30, unless they swing. A swing's mean can depend on the time steps. The metal and each calculated compound of the film's two elements can grow, with no barrier to nucleation or to mixing, though a bare metal atom reaches a compound only through its pure solid, and one atomic layer of the earlier film can react in each cycle, or in the whole of a reactant's run by itself. Many windows rest on that depth. Bare foreign adatoms that are under 1e-20 a site name no solid, unless the face also holds islands of them, or bare carbon chains.", "crowding": "A fragment's binding weakens as in DFT's layers of it, or of one with the same two or more atoms other than H, and steeply beyond the densest, which a small cell can make too sharp for a large ligand. Any other, and NH3, is raised by the layer's spreading pressure times its van der Waals footprint, and if it's volatile by at most its binding. Any attraction in DFT's layers is left out, unless single atoms gather into islands. A gas with a calculated vapour pressure counts as volatile above 1e-4 Pa, a sharp switch that can itself start or stop the growth. Only this cycle's own layers lend their curves, so another cycle on this face may crowd the same fragment differently. A molecule that may lie on top of the layer takes almost no room, so one that evaporates slowly can pile up past a layer. A metal complex's saddle is raised as its reactants are, and any other by the mean of its two sides. There are no hydrogen bonds between unlike species, so NH3 and H2O are hindered too much. In 5678 of our rev-vdW-DF2 calculations of a fragment or a saddle in a layer of another, made after this rule was chosen, the mean rise was 0.52 eV, and 0.80 eV by this rule, whose mean error was 0.50 eV (77% of the rises' mean size). 40% of those layers were of O, CO, Cl or F, and 75% on pure metals. A full layer can jam, since a step's products need their whole size in it, which can give a false lack of growth. Growth can be very sensitive to those sizes: making one residue 7% smaller cut one cycle's a hundredfold, and giving fragments that differ only in H their own sizes, in place of one, moved some onsets by over 200 K, in several functionals alike. The model also assumes that H crowds only H, that bare metal atoms crowd only each other, that a co-reactant's own O, N, halogen, Si, B, Al or Zn species crowd only each other (but for O beside a halide or oxide precursor), and that all the rest crowd each other. In DFT's layers those groups do crowd each other. The assumption stands in for a real layer's defects and for reactions on top of it, so the groups' amounts can add up to more than a real face holds. One further run has a single group. Where a layer was calculated in two cells, and its lone fragment binds more strongly in the wider one than in the narrower, that gain is left out, as is any smaller repulsion."}, "checks_against_measurements": ["This model missed our pass mark against published processes (70% of each outcome right, and temperatures within 50 K, better than guessing their median and 75% in order). So did an earlier version, whose cases guided its changes. It ran at its own doses, on flat faces, and is fitted to no case, but wasn't built blind to any. Growth counted, self-limited or not, at any temperature that the paper tried, unless one foreign solid stayed favoured. The figures are rev-vdW-DF2's. Its new cases are too few for a pass. Of 6 processes that grew the metal, it grew it in 3, but all of those are just old cases with one more dose. In 6 that grew an oxide or a nitride, it grew no metal, but nothing else either. For 7 precursors, its temperatures of decomposition were a mean 219 K from the published ones (42% of the absolute temperature; +162 K with its sign), or 120 K (23%; +40 K) if their carbon can become graphite, against 85 K for guessing their median. Many of the published ones are only upper bounds, and one is disputed. On the old cases, which are no test of the changes, it grew the metal in 19 of the 24 that did (RPBE in 4, and rev-vdW-DF2 in 2 if every adsorbate crowds every other), and wrongly in 3 of the 11 that didn't. It was off by 78 K (16%; +58 K) in 18 lowest reported temperatures of growth, against 47 K for guessing, and by 267 K (50%; +255 K) in 8 of decomposition, or 126 K (24%; +37 K) with graphite, against 86 K. Temperatures outside 50 to 650 °C count as those ends, and without graphite 9 of the 15 precursors didn't decompose below 650 °C. Most of the processes that grew the metal burn the ligands of Ru, Rh or Ir, and none confirms the model's growth from a chloride, or of a silicide or an aluminide.", "Against the tabulated enthalpies of 26 whole reactions of 12 precursors (halides, carbonyls and RuO₄), for each molecule of precursor, the mean absolute error was 1.57 eV (47% of the mean size) in rev-vdW-DF2, 1.59 (47%) in r²SCAN+rVV10, 1.94 (57%) in optB88-vdW and 1.76 (52%) in RPBE. Every one was too far uphill in every method, so the methods' spread doesn't show this error. VASP repeated three of them in all but RPBE, and was a further 0.05 to 0.36 eV uphill (2% to 13% of the error). In rev-vdW-DF2, 93 differences between them of over 0.3 eV (5.1 on average) were 15% off, and 95% had the right sign. So rev-vdW-DF2 missed our pass mark (0.5 eV and 15%). For 3 that burn two precursors' ligands, the mean absolute error was 5.53 eV (8.9% of the mean size) in rev-vdW-DF2, 4.46 (7.1%) in r²SCAN+rVV10, 5.67 (9.1%) in optB88-vdW and 4.88 (7.8%) in RPBE. So rev-vdW-DF2 missed our pass mark (the same).", "Against 15 barriers of small molecules on Ru, Rh, Ir and NiAl, derived from measurements (three are those of functionals that match molecular beams, one of them RPBE), the mean absolute error was 0.41 eV (46% of the mean size) in rev-vdW-DF2, 0.50 (55%) in r²SCAN+rVV10, 0.35 (39%) in optB88-vdW and 0.16 (18%) in RPBE. On average rev-vdW-DF2 put the 7 from the gas 0.56 eV (77%) too low, the 5 splittings on the surface 0.29 eV (31%) too low and the 3 recombinations 0.28 eV (22%) too high. In rev-vdW-DF2, 29 differences between them of over 0.2 eV (0.87 on average) were 58% off, and 86% had the right sign. So rev-vdW-DF2 missed our pass mark (0.2 eV and 25%, with differences under 50% off and 85% right in sign). RPBE met it. Trends between faces are barely tested. No measured case had a halogen, a precursor or a large ligand, or was on Mo or a silicide.", "Against 9 binding energies of H, O and small molecules on Ru, Rh and Ir, derived from measurements, the mean absolute error was 0.33 eV (29% of the mean size) in rev-vdW-DF2, 0.49 (43%) in r²SCAN+rVV10, 0.33 (29%) in optB88-vdW and 0.29 (25%) in RPBE. In rev-vdW-DF2, all of them were too strong. RPBE's error is mostly that of NH₃ and two alkanes, which it binds too weakly or not at all. In rev-vdW-DF2, 7 differences between them of over 0.2 eV (0.61 on average) were 25% off, and 100% had the right sign. So rev-vdW-DF2 missed our pass mark (0.2 eV and 25%, with differences under 50% off and 85% right in sign). Trends between faces are barely tested. No measured case had a halogen, a precursor or a large ligand, or was on Mo or a compound."], "this_network": {"fragments": 51, "steps": {"with a saddle": 63, "with no saddle on their lowest proposed path": 1, "with an estimated top": 2, "left out for want of a value": 1}, "layers": 10, "left_out": ["Ru(EtCp)2* → Ru(EtCp)* + (EtCp)*"]}, "how_steps_are_given": "Each functional's list is the reaction energy and the barrier (electronic, in eV), and log10 of the rate constant per second at 200, 300 and 400 °C. All are for the bare face, and count from reactants that lie apart, so crowding changes them. A rate is the constant times each reactant's coverage, and a landing's is for one site at its dose's pressure. The bonds and the prefactor are rev-vdW-DF2's, and the prefactor goes with the electronic barrier at 300 °C. The lists of fastest steps rank only scissions, chosen transfers and desorption, and not additions or most other reverse steps, which may be faster.", "cycle": {"simulation": "rev-vdW-DF2's at 400 °C", "outcome": "the cycles deposit an excess of the co-reactant's metal, with solid C favoured; the co-reactant by itself, from the clean face, goes on depositing its own metal", "route": "A closed route for one unit of film, which doesn't run at any useful rate. It's pieced together from the commonest steps in any of that simulation's cycles, with a preference for taking up a co-reactant and for ordinary by-products. It builds more of a large ligand than it takes up, by running that ligand's breakdown backwards. That is unlikely to be real, as the listed steps can make few other large molecules.", "net": {"reaction": "Ru(EtCp)2(g) + Al(CH3)3(g) → RuAl(s) + 17/7 cyclo[C(CHCH3)CHCHCHCH](g) + 53/14 H2(g)", "electronic energy, and free energy at 200, 300 and 400 °C with each gas at 1 bar, in eV": {"rev-vdW-DF2": [2.72, -0.5, -1.02, -1.55], "r²SCAN+rVV10": [3.26, 0.05, -0.47, -1.0], "optB88-vdW": [2.72, -0.5, -1.02, -1.55], "RPBE": [2.57, -0.64, -1.16, -1.69]}, "agreement": "The functionals agree on the sign at 300 °C, where they differ by up to 0.69 eV, or 75% of its mean size.", "by_other_methods": {"about": "Enthalpy at 298 K, partly from measurement. The gases and the solid's free atoms are in each method, in Gaussians, with rev-vdW-DF2's vibrations. The atoms condense by their elements' measured enthalpies of sublimation (CRC Handbook, 2000), and a compound forms from its elements in rev-vdW-DF2. It has no spin–orbit coupling, whose lowering of a heavy atom would put deposition further downhill. No rate or simulation uses it. Against the tabulated enthalpies of 12 reductions of gaseous halides and oxides by H₂, the mean absolute error was 0.46 eV (20% of the mean size) in ωB97M-V, 0.55 (23%) in ωB97M(2) and 0.35 (15%) in CCSD(T). So ωB97M-V missed our pass mark (0.5 eV and 15%). On the 26 reactions by which the slabs' methods were checked, the mean absolute error was 0.72 eV (21% of the mean size) in ωB97M-V, 0.85 (25%) in ωB97M(2) and 0.32 (9.4%) in CCSD(T). On the 3 that burn ligands, the mean absolute error was 1.68 eV (2.7% of the mean size) in ωB97M-V, 1.68 (2.7%) in ωB97M(2) and 0.32 (2.1%) in CCSD(T) (on the 1 that gave a value). No scored case had Rh or Ir.", "enthalpy_at_25_°C_eV": {"CCSD(T)": 2.94, "ωB97M-V": 2.92, "ωB97M(2)": 3.56}}}, "doses": [{"dose": "Ru(EtCp)2", "sum": "Ru(EtCp)2(g) + Al* + 3/7 C* → RuAl(s) + 8/7 cyclo[C(CHC)CCCHCH]* + 9/7 cyclo[CCCHCHCH]* + 53/14 H2(g) + 22/7 H*", "steps": [{"step": "Ru(EtCp)2(g) → Ru(EtCp)2*", "rev-vdW-DF2": [-0.75, 0.0, 3.7, 3.6, 3.6], "r²SCAN+rVV10": [-0.79, 0.0, 3.7, 3.6, 3.6], "optB88-vdW": [-0.88, 0.0, 3.7, 3.6, 3.6], "RPBE": [0.29, 0.29, -4.5, -3.7, -3.2]}, {"step": "Ru(EtCp)2* → Ru(cyclo[C(CHCH3)CHCHCHCH])(EtCp)* + H*", "rev-vdW-DF2": [-0.96, 1.18, 1.5, 3.5, 4.8], "r²SCAN+rVV10": [-0.6, 1.23, 1.1, 3.1, 4.5], "optB88-vdW": [-1.05, 1.27, 0.6, 2.7, 4.2], "RPBE": [-0.08, 1.53, -2.2, 0.4, 2.2], "bonds_at_the_saddle": "C–H 1.54 Å", "log10_prefactor": 13.9}, {"step": "Ru(cyclo[C(CHCH3)CHCHCHCH])(EtCp)* → Ru(EtCp)* + cyclo[C(CHCH3)CHCHCHCH]*", "rev-vdW-DF2": [-1.21, 0.12, 11.4, 11.6, 11.7], "r²SCAN+rVV10": [-1.1, 0.21, 10.4, 10.8, 11.1], "optB88-vdW": [-1.26, 0.08, 11.8, 11.9, 12.0], "RPBE": [-1.49, 0.02, 12.4, 12.4, 12.5], "bonds_at_the_saddle": "Ru–C 3.07 Å", "log10_prefactor": 12.6}, {"step": "Ru(EtCp)* → Ru(cyclo[C(CHCH3)CHCHCHCH])* + H*", "rev-vdW-DF2": [0.64, 1.23, 1.4, 3.4, 4.8], "r²SCAN+rVV10": [0.91, 1.41, -0.5, 1.8, 3.5], "optB88-vdW": [0.56, 1.18, 1.9, 3.8, 5.2], "RPBE": [0.78, 1.3, 0.6, 2.8, 4.3], "bonds_at_the_saddle": "C–H 1.89 Å", "log10_prefactor": 14.2}, {"step": "Ru(cyclo[C(CHCH3)CHCHCHCH])* → Ru* + cyclo[C(CHCH3)CHCHCHCH]*", "note": "Its top is the highest of several saddles.", "rev-vdW-DF2": [0.58, 1.15, 1.3, 3.4, 4.8], "r²SCAN+rVV10": [0.78, 1.31, -0.4, 2.0, 3.7], "optB88-vdW": [0.46, 1.05, 2.4, 4.3, 5.6], "RPBE": [0.53, 1.2, 0.8, 2.9, 4.5], "bonds_at_the_saddle": "Ru–C 2.34 Å", "log10_prefactor": 13.5}, {"step": "cyclo[C(CHCH3)CHCHCHCH]* → cyclo[C(CHCH2)CHCHCHCH]* + H*", "times": "2", "rev-vdW-DF2": [0.49, 1.31, 0.6, 2.8, 4.4], "r²SCAN+rVV10": [0.76, 1.45, -0.8, 1.6, 3.4], "optB88-vdW": [0.41, 1.27, 1.0, 3.2, 4.7], "RPBE": [0.48, 1.29, 0.9, 3.0, 4.6], "bonds_at_the_saddle": "C–H 1.92 Å", "log10_prefactor": 14.4}, {"step": "cyclo[C(CHCH2)CHCHCHCH]* → cyclo[C(CHCH)CHCHCHCH]* + H*", "times": "2", "rev-vdW-DF2": [0.7, 1.33, 0.7, 2.9, 4.5], "r²SCAN+rVV10": [0.77, 1.25, 1.6, 3.7, 5.1], "optB88-vdW": [0.63, 1.42, -0.3, 2.1, 3.8], "RPBE": [0.6, 1.48, -0.9, 1.6, 3.4], "bonds_at_the_saddle": "C–H 1.59 Å", "log10_prefactor": 14.6}, {"step": "cyclo[C(CHCH)CHCHCHCH]* → cyclo[C(CHC)CHCHCHCH]* + H*", "times": "2", "rev-vdW-DF2": [0.78, 1.01, 3.5, 5.1, 6.3], "r²SCAN+rVV10": [0.87, 1.06, 3.0, 4.7, 5.9], "optB88-vdW": [0.79, 1.07, 2.8, 4.6, 5.8], "RPBE": [0.91, 1.23, 1.1, 3.1, 4.5], "bonds_at_the_saddle": "C–H 1.82 Å", "log10_prefactor": 14.0}, {"step": "cyclo[C(CHC)CHCHCHCH]* → cyclo[C(CHC)CCHCHCH]* + H*", "times": "2", "rev-vdW-DF2": [0.42, 1.48, -2.3, 0.2, 2.0], "r²SCAN+rVV10": [0.62, 1.52, -2.7, -0.1, 1.8], "optB88-vdW": [0.33, 1.5, -2.5, 0.1, 1.9], "RPBE": [0.41, 1.41, -1.6, 0.9, 2.6], "bonds_at_the_saddle": "C–H 1.25 Å", "log10_prefactor": 13.3}, {"step": "cyclo[C(CHC)CCHCHCH]* → cyclo[CCCHCHCH]* + CHC*", "times": "6/7", "rev-vdW-DF2": [0.14, 1.32, -0.2, 2.2, 3.9], "r²SCAN+rVV10": [0.14, 1.21, 1.0, 3.2, 4.7], "optB88-vdW": [0.12, 1.36, -0.7, 1.8, 3.5], "RPBE": [0.11, 1.47, -1.8, 0.8, 2.7], "bonds_at_the_saddle": "C–C 2.10 Å", "log10_prefactor": 13.8}, {"step": "cyclo[C(CHC)CCHCHCH]* → cyclo[C(CHC)CCCHCH]* + H*", "times": "8/7", "rev-vdW-DF2": [0.33, 1.53, -0.8, 1.8, 3.6], "r²SCAN+rVV10": [0.39, 1.42, 0.4, 2.8, 4.5], "optB88-vdW": [0.32, 1.73, -2.9, 0.1, 2.2], "RPBE": [0.44, 1.63, -1.8, 1.0, 2.9], "bonds_at_the_saddle": "C–H 1.56 Å", "log10_prefactor": 15.2}, {"step": "CHC* → C2* + H*", "times": "3/7", "rev-vdW-DF2": [0.29, 0.69, 6.6, 7.7, 8.4], "r²SCAN+rVV10": [0.27, 0.68, 6.6, 7.7, 8.5], "optB88-vdW": [0.2, 0.64, 7.1, 8.1, 8.8], "RPBE": [0.33, 0.81, 5.3, 6.6, 7.5], "bonds_at_the_saddle": "C–H 1.88 Å", "log10_prefactor": 13.7}, {"step": "C* + H* → CH*", "times": "3/7", "rev-vdW-DF2": [-0.53, 0.93, 3.5, 5.2, 6.4], "r²SCAN+rVV10": [-0.76, 0.69, 6.0, 7.3, 8.2], "optB88-vdW": [-0.42, 1.06, 2.1, 4.0, 5.4], "RPBE": [-0.43, 1.19, 0.7, 2.9, 4.4], "bonds_at_the_saddle": "C–H 1.67 Å", "log10_prefactor": 13.3}, {"step": "CHC* + CH* → CHCHC*", "times": "3/7", "rev-vdW-DF2": [-1.02, 0.69, 5.4, 6.7, 7.6], "r²SCAN+rVV10": [-1.02, 0.65, 5.8, 7.0, 7.9], "optB88-vdW": [-1.08, 0.78, 4.4, 5.9, 6.9], "RPBE": [-1.0, 0.82, 4.0, 5.5, 6.6], "bonds_at_the_saddle": "C–C 2.24 Å", "log10_prefactor": 12.8}, {"step": "CHCHC* + C2* → CCHCHCC*", "times": "3/7", "rev-vdW-DF2": [-0.59, 0.46, 7.6, 8.5, 9.1], "r²SCAN+rVV10": [-0.52, 0.48, 7.5, 8.4, 9.0], "optB88-vdW": [-0.49, 0.5, 7.3, 8.2, 8.9], "RPBE": [-0.46, 0.57, 6.5, 7.6, 8.3], "bonds_at_the_saddle": "C–C 2.45 Å", "log10_prefactor": 12.6}, {"step": "CCHCHCC* → cyclo[CCCCHCH]*", "times": "3/7", "rev-vdW-DF2": [-0.52, 1.01, 2.9, 4.7, 6.0], "r²SCAN+rVV10": [-0.55, 0.92, 3.8, 5.5, 6.7], "optB88-vdW": [-0.52, 1.1, 1.9, 3.9, 5.3], "RPBE": [-0.66, 0.99, 3.0, 4.8, 6.1], "bonds_at_the_saddle": "C–C 2.24 Å", "log10_prefactor": 13.6}, {"step": "cyclo[CCCCHCH]* + H* → cyclo[CCCHCHCH]*", "times": "3/7", "rev-vdW-DF2": [-1.35, 0.87, 4.3, 5.8, 7.0], "r²SCAN+rVV10": [-1.64, 0.65, 6.6, 7.8, 8.6], "optB88-vdW": [-1.27, 1.1, 1.9, 3.9, 5.3], "RPBE": [-1.34, 0.88, 4.2, 5.8, 6.9], "bonds_at_the_saddle": "C–H 1.59 Å", "log10_prefactor": 13.5}, {"step": "2 H* → H2*", "times": "53/14", "rev-vdW-DF2": [0.34, 1.19, 0.7, 2.8, 4.3], "r²SCAN+rVV10": [0.15, 1.0, 2.8, 4.5, 5.8], "optB88-vdW": [0.44, 1.35, -1.0, 1.4, 3.2], "RPBE": [0.33, 1.31, -0.6, 1.8, 3.5], "bonds_at_the_saddle": "H–H 1.11 Å", "log10_prefactor": 13.3}, {"step": "H2* → H2(g)", "times": "53/14", "rev-vdW-DF2": [0.05, 0.05, 11.7, 11.7, 11.6], "r²SCAN+rVV10": [0.04, 0.04, 11.8, 11.7, 11.6], "optB88-vdW": [0.06, 0.06, 11.6, 11.6, 11.5], "RPBE": [-0.01, 0.0, 12.3, 12.1, 12.0], "log10_prefactor": 12.1}, {"step": "Ru* → Ru(s)", "reaction_energy_eV": {"rev-vdW-DF2": -1.54, "r²SCAN+rVV10": -1.83, "optB88-vdW": -1.37, "RPBE": -1.11}}, {"step": "Ru(s) + Al* → RuAl(s)", "reaction_energy_eV": {"rev-vdW-DF2": -2.03, "r²SCAN+rVV10": -2.45, "optB88-vdW": -1.98, "RPBE": -2.0}}]}, {"dose": "Al(CH3)3", "sum": "Al(CH3)3(g) + 8/7 cyclo[C(CHC)CCCHCH]* + 9/7 cyclo[CCCHCHCH]* + 22/7 H* → Al* + 17/7 cyclo[C(CHCH3)CHCHCHCH](g) + 3/7 C*", "steps": [{"step": "Al(CH3)3(g) → Al(CH3)3*", "rev-vdW-DF2": [-1.49, 0.0, 5.0, 4.9, 4.9], "r²SCAN+rVV10": [-1.71, 0.0, 5.0, 4.9, 4.9], "optB88-vdW": [-1.47, 0.0, 5.0, 4.9, 4.9], "RPBE": [-0.55, 0.0, 4.2, 3.4, 2.9]}, {"step": "Al(CH3)3* → Al(CH3)2* + CH3*", "rev-vdW-DF2": [0.43, 0.95, 3.7, 5.4, 6.6], "r²SCAN+rVV10": [0.63, 1.13, 1.8, 3.8, 5.3], "optB88-vdW": [0.37, 0.91, 4.1, 5.8, 6.9], "RPBE": [0.24, 0.85, 4.7, 6.3, 7.3], "bonds_at_the_saddle": "Al–C 3.68 Å", "log10_prefactor": 13.7}, {"step": "Al(CH3)2* → Al(CH3)* + CH3*", "rev-vdW-DF2": [0.34, 0.6, 6.4, 7.4, 8.2], "r²SCAN+rVV10": [0.66, 0.93, 2.8, 4.5, 5.7], "optB88-vdW": [0.33, 0.55, 6.9, 7.9, 8.6], "RPBE": [0.27, 0.68, 5.5, 6.7, 7.6], "bonds_at_the_saddle": "Al–C 3.56 Å", "log10_prefactor": 12.7}, {"step": "Al(CH3)* → Al* + CH3*", "rev-vdW-DF2": [-0.21, 0.18, 10.7, 11.0, 11.3], "r²SCAN+rVV10": [-0.04, 0.4, 8.4, 9.1, 9.6], "optB88-vdW": [-0.28, 0.11, 11.5, 11.7, 11.8], "RPBE": [-0.32, 0.21, 10.4, 10.8, 11.1], "bonds_at_the_saddle": "Al–C 2.97 Å", "log10_prefactor": 12.7}, {"step": "CH3* → CH2* + H*", "times": "3", "rev-vdW-DF2": [0.78, 1.94, -7.1, -3.8, -1.4], "r²SCAN+rVV10": [1.02, 2.0, -7.7, -4.3, -1.8], "optB88-vdW": [0.7, 2.04, -8.2, -4.7, -2.2], "RPBE": [0.83, 2.09, -8.7, -5.1, -2.5], "bonds_at_the_saddle": "C–H 1.45 Å", "log10_prefactor": 13.3}, {"step": "CH2* → CH* + H*", "times": "3", "rev-vdW-DF2": [0.54, 1.45, -1.0, 1.5, 3.2], "r²SCAN+rVV10": [0.58, 1.44, -0.9, 1.5, 3.3], "optB88-vdW": [0.58, 1.54, -2.0, 0.7, 2.5], "RPBE": [0.6, 1.62, -2.8, 0.0, 2.0], "bonds_at_the_saddle": "C–H 1.90 Å", "log10_prefactor": 14.2}, {"step": "CH* → C* + H*", "times": "3/7", "rev-vdW-DF2": [0.53, 1.45, -1.7, 0.8, 2.7], "r²SCAN+rVV10": [0.76, 1.45, -1.7, 0.9, 2.7], "optB88-vdW": [0.42, 1.48, -2.0, 0.6, 2.5], "RPBE": [0.43, 1.62, -3.5, -0.6, 1.4], "bonds_at_the_saddle": "C–H 1.67 Å", "log10_prefactor": 13.6}, {"step": "2 CH* → C2H2*", "times": "9/7", "rev-vdW-DF2": [-0.87, 0.91, 2.8, 4.5, 5.7], "r²SCAN+rVV10": [-0.76, 0.92, 2.6, 4.4, 5.6], "optB88-vdW": [-1.01, 0.93, 2.5, 4.3, 5.5], "RPBE": [-1.04, 1.05, 1.2, 3.2, 4.6], "bonds_at_the_saddle": "C–C 2.32 Å", "log10_prefactor": 12.5}, {"step": "C2H2* → CHC* + H*", "times": "9/7", "rev-vdW-DF2": [0.5, 1.02, 3.8, 5.4, 6.6], "r²SCAN+rVV10": [0.53, 0.88, 5.2, 6.7, 7.7], "optB88-vdW": [0.55, 1.16, 2.2, 4.2, 5.5], "RPBE": [0.64, 1.27, 1.1, 3.3, 4.8], "bonds_at_the_saddle": "C–H 1.79 Å", "log10_prefactor": 14.4}, {"step": "cyclo[C(CHC)CCCHCH]* + H* → cyclo[C(CHC)CCHCHCH]*", "times": "8/7", "rev-vdW-DF2": [-0.33, 1.2, 1.3, 3.5, 5.0], "r²SCAN+rVV10": [-0.39, 1.03, 3.1, 5.0, 6.3], "optB88-vdW": [-0.32, 1.41, -1.0, 1.6, 3.5], "RPBE": [-0.44, 1.19, 1.4, 3.6, 5.1], "bonds_at_the_saddle": "C–H 1.56 Å", "log10_prefactor": 14.0}, {"step": "cyclo[CCCHCHCH]* + CHC* → cyclo[C(CHC)CCHCHCH]*", "times": "9/7", "rev-vdW-DF2": [-0.14, 1.17, 0.4, 2.6, 4.1], "r²SCAN+rVV10": [-0.14, 1.07, 1.5, 3.5, 4.9], "optB88-vdW": [-0.12, 1.24, -0.3, 2.0, 3.6], "RPBE": [-0.11, 1.37, -1.7, 0.9, 2.7], "bonds_at_the_saddle": "C–C 2.10 Å", "log10_prefactor": 12.9}, {"step": "cyclo[C(CHC)CCHCHCH]* + H* → cyclo[C(CHC)CHCHCHCH]*", "times": "17/7", "rev-vdW-DF2": [-0.42, 1.06, 1.2, 3.2, 4.6], "r²SCAN+rVV10": [-0.62, 0.9, 2.8, 4.5, 5.7], "optB88-vdW": [-0.33, 1.17, -0.1, 2.1, 3.7], "RPBE": [-0.41, 1.0, 1.8, 3.7, 5.0], "bonds_at_the_saddle": "C–H 1.25 Å", "log10_prefactor": 12.5}, {"step": "cyclo[C(CHC)CHCHCHCH]* + H* → cyclo[C(CHCH)CHCHCHCH]*", "times": "17/7", "rev-vdW-DF2": [-0.78, 0.22, 10.6, 10.9, 11.2], "r²SCAN+rVV10": [-0.87, 0.19, 10.9, 11.2, 11.4], "optB88-vdW": [-0.79, 0.28, 10.0, 10.4, 10.8], "RPBE": [-0.91, 0.33, 9.4, 10.0, 10.4], "bonds_at_the_saddle": "C–H 1.82 Å", "log10_prefactor": 12.9}, {"step": "cyclo[C(CHCH)CHCHCHCH]* + H* → cyclo[C(CHCH2)CHCHCHCH]*", "times": "17/7", "rev-vdW-DF2": [-0.7, 0.63, 6.4, 7.5, 8.3], "r²SCAN+rVV10": [-0.77, 0.48, 8.1, 8.9, 9.4], "optB88-vdW": [-0.63, 0.79, 4.8, 6.1, 7.1], "RPBE": [-0.6, 0.87, 3.9, 5.4, 6.5], "bonds_at_the_saddle": "C–H 1.59 Å", "log10_prefactor": 13.1}, {"step": "cyclo[C(CHCH2)CHCHCHCH]* + H* → cyclo[C(CHCH3)CHCHCHCH]*", "times": "17/7", "rev-vdW-DF2": [-0.49, 0.82, 4.8, 6.4, 7.5], "r²SCAN+rVV10": [-0.76, 0.69, 6.2, 7.5, 8.5], "optB88-vdW": [-0.41, 0.87, 4.3, 6.0, 7.2], "RPBE": [-0.48, 0.81, 4.9, 6.5, 7.6], "bonds_at_the_saddle": "C–H 1.92 Å", "log10_prefactor": 13.6}, {"step": "cyclo[C(CHCH3)CHCHCHCH]* → cyclo[C(CHCH3)CHCHCHCH](g)", "times": "17/7", "rev-vdW-DF2": [2.64, 2.64, -9.2, -4.4, -1.0], "r²SCAN+rVV10": [2.63, 2.63, -9.1, -4.3, -0.9], "optB88-vdW": [2.68, 2.68, -9.6, -4.7, -1.3], "RPBE": [1.41, 1.41, 3.9, 6.5, 8.2], "log10_prefactor": 18.9}]}]}, "competing_reactions": {"fastest_steps_of_each_reactant_and_ligand": {"Ru(EtCp)2*": [{"step": "Ru(EtCp)2* → Ru(EtCp)2(g)", "rev-vdW-DF2": [0.75, 0.75, 10.1, 11.3, 12.2], "r²SCAN+rVV10": [0.79, 0.79, 9.7, 11.0, 11.8], "optB88-vdW": [0.88, 0.88, 8.7, 10.2, 11.2], "RPBE": [-0.29, 0.0, 13.0, 13.1, 13.1], "log10_prefactor": 17.9}, {"step": "Ru(EtCp)2* → Ru(cyclo[C(CHCH3)CHCHCHCH])(EtCp)* + H*", "values": "as above"}, {"step": "Ru(EtCp)2* + H* → Ru(EtCp)* + EtCpH*", "note": "Its top isn't a converged saddle, but is held where a learned potential's was.", "rev-vdW-DF2": [-1.8, -10.3, -6.3, -3.5], "r²SCAN+rVV10": [-1.56, 2.4, -11.6, -7.4, -4.5], "optB88-vdW": [-1.84, 2.31, -10.6, -6.6, -3.8], "RPBE": [-1.22, 2.72, -15.0, -10.2, -6.9], "log10_prefactor": 13.7}], "Al(CH3)3*": [{"step": "Al(CH3)3* → Al(CH3)3(g)", "rev-vdW-DF2": [1.49, 1.49, 3.7, 6.3, 8.1], "r²SCAN+rVV10": [1.71, 1.71, 1.4, 4.4, 6.5], "optB88-vdW": [1.47, 1.47, 3.9, 6.5, 8.2], "RPBE": [0.55, 0.55, 13.0, 13.1, 13.1], "log10_prefactor": 19.4}, {"step": "Al(CH3)3* → Al(CH3)2* + CH3*", "values": "as above"}], "(EtCp)*": [{"step": "(EtCp)* → cyclo[C(CHCH3)CHCHCHCH]* + H*", "rev-vdW-DF2": [-0.32, 1.01, 3.4, 4.9, 6.0], "r²SCAN+rVV10": [-0.14, 1.04, 3.0, 4.6, 5.8], "optB88-vdW": [-0.37, 1.08, 2.5, 4.2, 5.4], "RPBE": [-0.14, 1.28, 0.4, 2.5, 4.0], "bonds_at_the_saddle": "C–H 1.58 Å", "log10_prefactor": 13.8}], "CH3*": [{"step": "CH3* → CH2* + H*", "values": "as above"}, {"step": "CH3* → CH3(g)", "rev-vdW-DF2": [2.35, 2.35, -8.4, -4.3, -1.4], "r²SCAN+rVV10": [2.12, 2.12, -5.9, -2.2, 0.3], "optB88-vdW": [2.38, 2.38, -8.7, -4.5, -1.6], "RPBE": [2.03, 2.03, -5.0, -1.5, 1.0], "log10_prefactor": 16.4}]}, "the_precursor_alone": {"about": "One dose and purge of the precursor on the clean face at 400 °C, in rev-vdW-DF2's simulation.", "gases_given_off_less_taken_up_per_nm2": {"H2(g)": 0.024, "C2H2(g)": 0.007, "Ru(EtCp)2(g)": -0.0055}, "left_on_each_nm2": {}, "one_of_its_routes": "Ru(EtCp)2(g) → Ru(s) + 2 cyclo[CCCHCHCH]* + 2 C2H2(g) + 4 H2(g)", "steps": [{"step": "Ru(EtCp)2(g) → Ru(EtCp)2*", "values": "as above"}, {"step": "Ru(EtCp)2* → Ru(cyclo[C(CHCH3)CHCHCHCH])(EtCp)* + H*", "values": "as above"}, {"step": "Ru(cyclo[C(CHCH3)CHCHCHCH])(EtCp)* → Ru(EtCp)* + cyclo[C(CHCH3)CHCHCHCH]*", "values": "as above"}, {"step": "Ru(EtCp)* → Ru(cyclo[C(CHCH3)CHCHCHCH])* + H*", "values": "as above"}, {"step": "Ru(cyclo[C(CHCH3)CHCHCHCH])* → Ru* + cyclo[C(CHCH3)CHCHCHCH]*", "values": "as above"}, {"step": "cyclo[C(CHCH3)CHCHCHCH]* → cyclo[C(CHCH2)CHCHCHCH]* + H*", "times": "2", "values": "as above"}, {"step": "cyclo[C(CHCH2)CHCHCHCH]* → cyclo[C(CHCH)CHCHCHCH]* + H*", "times": "2", "values": "as above"}, {"step": "cyclo[C(CHCH)CHCHCHCH]* → cyclo[C(CHC)CHCHCHCH]* + H*", "times": "2", "values": "as above"}, {"step": "cyclo[C(CHC)CHCHCHCH]* → cyclo[C(CHC)CCHCHCH]* + H*", "times": "2", "values": "as above"}, {"step": "cyclo[C(CHC)CCHCHCH]* → cyclo[CCCHCHCH]* + CHC*", "times": "2", "values": "as above"}, {"step": "CHC* + H* → C2H2*", "times": "2", "rev-vdW-DF2": [-0.5, 0.52, 7.7, 8.7, 9.4], "r²SCAN+rVV10": [-0.53, 0.35, 9.5, 10.1, 10.6], "optB88-vdW": [-0.55, 0.61, 6.7, 7.8, 8.6], "RPBE": [-0.64, 0.63, 6.5, 7.7, 8.5], "bonds_at_the_saddle": "C–H 1.79 Å", "log10_prefactor": 13.2}, {"step": "C2H2* → C2H2(g)", "times": "2", "rev-vdW-DF2": [1.75, 1.75, -1.6, 1.5, 3.7], "r²SCAN+rVV10": [1.64, 1.64, -0.4, 2.5, 4.6], "optB88-vdW": [1.84, 1.84, -2.5, 0.8, 3.1], "RPBE": [1.39, 1.39, 2.2, 4.7, 6.4], "log10_prefactor": 17.0}, {"step": "2 H* → H2*", "times": "4", "values": "as above"}, {"step": "H2* → H2(g)", "times": "4", "values": "as above"}, {"step": "Ru* → Ru(s)", "values": "as above"}]}, "by_thermodynamics": {"about": "Each reactant's most favourable overall reaction by itself or with the film, whatever its rate, among the calculated solids and this network's gases, by rev-vdW-DF2's free energy at 300 °C.", "Ru(EtCp)2": {"reaction": "Ru(EtCp)2(g) → Ru(s) + 19/2 C(s) + 9/2 CH4(g)", "electronic energy, and free energy at 200, 300 and 400 °C with each gas at 1 bar, in eV": {"rev-vdW-DF2": [-4.77, -7.06, -7.48, -7.89], "r²SCAN+rVV10": [-4.83, -7.13, -7.55, -7.95], "optB88-vdW": [-4.96, -7.26, -7.68, -8.08], "RPBE": [-3.83, -6.12, -6.54, -6.95]}, "agreement": "The functionals agree on the sign at 300 °C, where they differ by up to 1.14 eV, or 16% of its mean size."}, "Al(CH3)3": {"reaction": "2 RuAl(s) + Al(CH3)3(g) → Ru2Al3(s) + 3/4 C(s) + 9/4 CH4(g)", "electronic energy, and free energy at 200, 300 and 400 °C with each gas at 1 bar, in eV": {"rev-vdW-DF2": [-2.11, -2.4, -2.47, -2.52], "r²SCAN+rVV10": [-2.29, -2.58, -2.64, -2.7], "optB88-vdW": [-1.95, -2.24, -2.3, -2.36], "RPBE": [-1.98, -2.27, -2.34, -2.4]}, "agreement": "The functionals agree on the sign at 300 °C, where they differ by up to 0.34 eV, or 14% of its mean size."}}, "decomposition_in_the_gas": {"method": "Single points in Gaussian bases in our DFT code, on PBE0-D3(BJ) structures, for the single steps that a search with the learned potential OrbMol-v2 found likeliest. Saddles have transition-state theory's rates, and bonds that break without one a ceiling, from rejoining at every collision. The rates are for 10 Pa of the vapour in 100 Pa of N2, and are forward ones alone, so less is lost where the products rejoin. Surfaces, chains and routes of several steps aren't counted, and can be far faster. Against 5 measured rates of silanes' and aluminium alkyls' eliminations at high pressure, the rates were off by a mean factor of 18.1 in ωB97M-V, 19.8 in PBE0-D3(BJ) and 86.0 in r²SCAN-D4. As free-energy barriers, in ωB97M-V, 8 differences between them of over 0.2 eV (0.68 on average) were 29% off, and 100% had the right sign. So ωB97M-V missed our pass mark (tenfold, with differences under 50% off and 85% right in sign). No transition metal's rate was checked, nor the slowing at low pressure. These rates aren't in the simulation.", "Ru(EtCp)2": {"fastest_at_400_°C": "Ru(EtCp)2 → Ru(cyclo[C(CH2)CHCHCHCH])(EtCp) + CH3", "log10 of a ceiling on the calculated channels' forward rate per second at 200, 300 and 400 °C": {"ωB97M-V": [-18.3, -11.7, -7.0], "PBE0-D3(BJ)": [-16.8, -10.4, -5.9], "r²SCAN-D4": [-13.3, -7.5, -3.5], "ωB97M(2)": [-18.6, -11.9, -7.2], "CCSD(T)": [-17.8, -11.2, -6.6]}}, "Al(CH3)3": {"fastest_at_400_°C": "Al(CH3)3 → Al(CH3)2 + CH3", "log10 of a ceiling on the calculated channels' forward rate per second at 200, 300 and 400 °C": {"ωB97M-V": [-21.6, -14.8, -9.9], "PBE0-D3(BJ)": [-18.9, -12.6, -8.1], "r²SCAN-D4": [-17.6, -11.4, -7.1], "ωB97M(2)": [-21.1, -14.3, -9.6], "CCSD(T)": [-20.3, -13.7, -9.0]}}}}, "simulated_growth": {"about": "Simulated every 25 °C. Growth is the metal's atoms a nm² in the last cycle, and counts from 0.15. It's unlimited, as in chemical vapour deposition, if it's over 30 or if a dose of the precursor by itself still deposits over a quarter as much after 200 to 1,900 s of it, on the shared steps, which lack any traps or routes that this cycle's add. That deposit may then still be changing, by tenfold or more. What one reactant deposits otherwise is named at about that share, and etching is a net loss of the metal. Such rates assume an endless supply of gas. Self-limited growth needn't be saturated, since the cycle may clear the residues that stop a reactant by itself. A window is where growth is self-limited, the metal's share of the deposit is within 9 at.% of the film's, the precursor doesn't go on depositing with its residues, and no foreign solid is named. One is named only if it's favoured at the end of every dose (in unlimited growth, of the precursor's), among the elements and the incomplete set of compounds, nearly all binary, that were calculated. The face also has to hold over one atom a nm² of each of its foreign elements, even if only in whole ligands, so a solid may be favoured within a window too. Of several, the one that gains most for each of its atoms is named, though another may be more stable. All four functionals put every checked deposition from a halide, a carbonyl or RuO4 too far uphill, by about half of its enthalpy's mean size, so a lack of growth, or etching, may be false even where they agree.", "doubt": "Its outcome depends on steps whose tops weren't found. The precursor's carbon has no sink in the model's main runs, so any that stays shuts the face, and limits the growth by assumption. A lack of deposition by the precursor alone, or a window's upper end, is therefore no sign that it's stable. In the other limit, if its carbon can also become graphite with no barrier, which may be too easy, the precursor alone still stops up to 650 °C in rev-vdW-DF2. Other residues, or fragments that don't reach bare C, can still shut the face, so that is no sign of stability either.", "rev-vdW-DF2": {"outcomes": {"50 °C": "no growth of RuAl", "75 to 325 °C": "no growth of RuAl, with solid C favoured", "350 °C": "no growth of RuAl, with solid C favoured; the co-reactant by itself, from the clean face, goes on depositing its own metal", "375 to 650 °C": "the cycles deposit an excess of the co-reactant's metal, with solid C favoured; the co-reactant by itself, from the clean face, goes on depositing its own metal"}, "°C": [100, 150, 200, 250, 300, 350, 400], "Ru in a cycle": [0, 0, 0, 0, 0, 0, 0], "Al in a cycle": [0, 0, 0.011, 0, 0.038, 0.49, 3.7], "Ru from the precursor alone, with no sink for its carbon": [0, 0, 0, 0, 0, 0, 0], "Ru from the precursor alone, if its residues can form solids, and its carbon graphite, with no barrier": [0, 0, 0, 0, 0, 0, 0], "atoms from Al(CH3)3 alone, in one dose after a long exposure of the clean face": [0, 0, 0.0091, 0, 0.035, 0.37, 3.6], "still_changing_in_the_last_cycle": "225, 300 to 325 and 375 °C", "C left in broken ligands by its first dose": [0, 0, 0.0052, 0.012, 0.024, 0.041, 0.061], "at_350_°C_where_the_cycles_give_no_growth": {"left_on_each_nm2": {"Al*": 8.3, "cyclo[CCCHCHCH]*": 1.9}, "most_limiting_step": "The face is still slowly filling with C, of which the doses remove less than they bring."}}, "r²SCAN+rVV10": {"outcomes": {"50 to 75 °C": "no growth of RuAl", "100 to 250 °C": "no growth of RuAl, with solid C favoured", "275 to 300 °C": "no growth of RuAl, with solid C favoured; the co-reactant by itself, from the clean face, goes on depositing its own metal", "325 to 650 °C": "the cycles deposit an excess of the co-reactant's metal, with solid C favoured; the co-reactant by itself, from the clean face, goes on depositing its own metal"}, "°C": [100, 150, 200, 250, 300, 350, 400], "Ru in a cycle": [0, 0, 0, 0, 0, 0, 0], "Al in a cycle": [0, 0, 0.007, 0.019, 0.79, 8.7, 67], "Ru from the precursor alone, with no sink for its carbon": [0, 0, 0, 0, 0, 0, 0], "Ru from the precursor alone, if its residues can form solids, and its carbon graphite, with no barrier": [0, 0, 0, 0, 0, 0, 0], "atoms from Al(CH3)3 alone, in one dose after a long exposure of the clean face": [0, 0, 0.0057, 0.041, 0.78, 8.6, 67], "still_changing_in_the_last_cycle": "250 °C", "C left in broken ligands by its first dose": [0, 0, 0, 0.0074, 0.023, 0.042, 0.064], "at_300_°C_where_the_cycles_give_no_growth": {"left_on_each_nm2": {"Al*": 5.9, "CH3*": 0.6, "cyclo[CCCHCHCH]*": 0.23}, "most_limiting_step": "The face is still slowly filling with C, of which the doses remove less than they bring."}}, "optB88-vdW": {"outcomes": {"50 to 75 °C": "no growth of RuAl", "100 to 325 °C": "no growth of RuAl, with solid C favoured", "350 °C": "no growth of RuAl, with solid C favoured; the co-reactant by itself, from the clean face, goes on depositing its own metal", "375 to 625 °C": "the cycles deposit an excess of the co-reactant's metal, with solid C favoured; the co-reactant by itself, from the clean face, goes on depositing its own metal", "650 °C": "the cycles deposit an excess of the co-reactant's metal; the co-reactant by itself, from the clean face, goes on depositing its own metal"}, "°C": [100, 150, 200, 250, 300, 350, 400], "Ru in a cycle": [0, 0, 0, 0, 0, 0, 0], "Al in a cycle": [0, 0, 0.0087, 0, 0.038, 0.3, 3.1], "Ru from the precursor alone, with no sink for its carbon": [0, 0, 0, 0, 0, 0, 0], "Ru from the precursor alone, if its residues can form solids, and its carbon graphite, with no barrier": [0, 0, 0, 0, 0, 0, 0], "atoms from Al(CH3)3 alone, in one dose after a long exposure of the clean face": [0, 0, 0.0087, 0, 0.01, 0.3, 3.1], "still_changing_in_the_last_cycle": "300 to 325 °C", "C left in broken ligands by its first dose": [0, 0.0071, 0.016, 0.034, 0.063, 0.1, 0.13], "at_350_°C_where_the_cycles_give_no_growth": {"left_on_each_nm2": {"Al*": 9.1, "cyclo[CCCHCHCH]*": 0.48, "CH3*": 0.22}, "most_limiting_step": "The face is still slowly filling with C, of which the doses remove less than they bring."}}, "RPBE": {"outcomes": {"50 to 125 °C": "no growth of RuAl", "150 to 250 °C": "no growth of RuAl, with solid C favoured", "275 to 375 °C": "no growth of RuAl", "400 to 600 °C": "no growth of RuAl; the co-reactant by itself, from the clean face, goes on depositing its own metal", "625 to 650 °C": "the cycles deposit an excess of the co-reactant's metal; the co-reactant by itself, from the clean face, goes on depositing its own metal"}, "°C": [100, 150, 200, 250, 300, 350, 400], "Ru in a cycle": [0, 0, 0, 0, 0, 0, 0], "Al in a cycle": [0, 0, 0, 0.024, 0.06, 0.092, 0.12], "Ru from the precursor alone, with no sink for its carbon": [0, 0, 0, 0, 0, 0, 0], "Ru from the precursor alone, if its residues can form solids, and its carbon graphite, with no barrier": [0, 0, 0, 0, 0, 0, 0], "atoms from Al(CH3)3 alone, in one dose after a long exposure of the clean face": [0, 0, 0, 0.021, 0.059, 0.11, 0.18], "still_changing_in_the_last_cycle": "325 to 475 °C", "C left in broken ligands by its first dose": [0, 0, 0, 0, 0, 0, 0], "at_400_°C_where_the_cycles_give_no_growth": {"left_on_each_nm2": {"Al*": 4.2}}}, "rev-vdW-DF2, if every adsorbate crowds every other": {"50 °C": "no growth of RuAl", "75 to 325 °C": "no growth of RuAl, with solid C favoured", "350 °C": "no growth of RuAl, with solid C favoured; the co-reactant by itself, from the clean face, goes on depositing its own metal", "375 to 600 °C": "the cycles deposit an excess of the co-reactant's metal, with solid C favoured; the co-reactant by itself, from the clean face, goes on depositing its own metal", "625 to 650 °C": "the cycles deposit an excess of the co-reactant's metal; the co-reactant by itself, from the clean face, goes on depositing its own metal"}}, "one_simulated_cycle": {"about": "Cycle 100 of rev-vdW-DF2's simulation at 400 °C, on each nm². Only the largest amounts are given.", "doses": [{"dose": "Ru(EtCp)2", "gases_given_off_less_taken_up": {}, "left_after_its_purge": {"Al*": 8.5, "cyclo[CCCHCHCH]*": 3.6}, "change_in_solids": {}}, {"dose": "Al(CH3)3", "gases_given_off_less_taken_up": {"CH3(g)": 11, "Al(CH3)3(g)": -3.7, "H2(g)": 0.18, "CH4(g)": 0.14, "C2H2(g)": 0.12}, "left_after_its_purge": {"Al*": 8.5, "cyclo[CCCHCHCH]*": 3.6}, "change_in_solids": {"Al(s)": 3.7}}], "atoms_still_piling_up_in_each_cycle": {"C": 0.0098, "H": 0.0059}}, "simulated_window_up_to_400_°C": {"rev-vdW-DF2": "none", "r²SCAN+rVV10": "none", "optB88-vdW": "none", "RPBE": "none", "agreement": "No functional has one.", "rev-vdW-DF2, if every adsorbate crowds every other": "none", "rev-vdW-DF2, if the steps whose tops weren't found have no barrier": "none"}}